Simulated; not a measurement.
{"formula": "BaTe", "space_group": "Fm-3m", "property": "relaxed structure and ground state", "method": {"name": "PBE0", "program": "dft", "in_general": "The crystal is relaxed with density functional theory in a plane-wave PAW code, using PBE0, a hybrid functional with a quarter of exact exchange, with spin. DFT starts from a learned potential's guess (PET-MAD or PET-OMat) where that lies near the starting structure, and from the starting structure too where the guess goes far. A few collinear magnetic orders are tried wherever a moment survives, and the relaxation keeps the starting symmetry unless such an order lowers it. All this is at 0 K, for perfectly ordered crystals, without zero-point energy, spin–orbit coupling, a Hubbard U or long-range dispersion forces. Here r²SCAN relaxes each crystal first and searches its magnetic orders. PBE0 then relaxes it again on a coarser k-mesh, and its energy is corrected to the usual mesh by the change that r²SCAN shows between the two. In HSE06, where we tested it, that leaves an error of about 2 meV per atom in an insulator, and up to 20 in a metal. Where both functionals give a crystal no moments and a gap of over 0.15 eV, and r²SCAN shows that the coarser mesh displaces its structure, that is corrected in the same way.", "caveats": ["Spin–orbit coupling, which is left out, may narrow this gap. In our tests on 257 tellurides, pooled over methods from PBE and r²SCAN to hybrids and G₀W₀, it took 0.2 eV off the gap in the median, and up to 0.6."]}, "structure": {"cell": {"a": 7.046}, "sites": [["Ba", "4a", 0, 0, 0], ["Te", "4b", 0.5, 0.5, 0.5]], "relaxed_in": "PBE0", "starting_structure": "a measured one from the Crystallography Open Database", "before_relaxation": {"space_group": "Fm-3m", "cell": {"a": 6.986}, "sites": [["Ba", "4a", 0, 0, 0], ["Te", "4b", 0.5, 0.5, 0.5]]}}, "values": {"volume_Å3_per_atom": 43.73, "density_g_per_cm3": 5.03, "formation_energy_eV_per_atom": -2.087, "band_gap_eV": 2.98, "least_direct_gap_eV": 3.4, "magnetic_order": "none"}, "measured": ["Measured at an unlisted temperature: a = 6.986 Å (Wyckoff, Crystal Structures, volume 1, 1963; COD 9008602). The relaxed volume is 2.6% larger."], "notes_on_the_results": {"notes": ["Relaxed BaTe: space group Fm-3m, 2 atoms in the primitive cell, 43.73 Å³ per atom, 5.03 g/cm³", "Neighbours: Ba has 6 Te at 3.52 Å [BaTe₆ octahedron]. Te has 6 Ba at 3.52 Å.", "Formation energy: −2.087 eV per atom, from bcc Ba (space group Im-3m) and trigonal Te (space group P3_121).", "Magnetism: no moments.", "r²SCAN had relaxed the crystal to 44.04 Å³ per atom.", "Band gap (PBE0): 2.98 eV, indirect, from Γ to X. The least direct gap is 3.40 eV, at X. Spin–orbit coupling, which is left out, may narrow this gap. In our tests on 257 tellurides, pooled over methods from PBE and r²SCAN to hybrids and G₀W₀, it took 0.2 eV off the gap in the median, and up to 0.6. On this structure r²SCAN's gap is 1.99 eV, and its least direct gap is 2.35 eV."]}, "run_times": {"this_calculation": ["r²SCAN single point, 3 runs (2 atoms): from 1 s (432 k-points) to 2 s (5×5×5 k-mesh, spin-polarised) on 4 vCPUs (AMD EPYC), summing to 4 s.", "r²SCAN relaxation, 2 runs (2 atoms): 2 s (5×5×5 k-mesh, 4 steps) and 3 s (432 k-points, 3 steps) on 4 vCPUs (AMD EPYC).", "PBE0 relaxation (2 atoms, 4×4×4 k-mesh, 3 steps): 14 s on 16 vCPUs (Intel Xeon).", "r²SCAN single point with band energies, 3 runs (2 atoms, 5×5×5 k-mesh): from 1 s (bands at 47 k-points) to 1 s (bands at 6 k-points) on 4 vCPUs (AMD EPYC), summing to 3 s.", "PBE0 single point with band energies (2 atoms, 5×5×5 k-mesh, bands at 1 k-point): 8 s on 16 vCPUs (Intel Xeon).", "Together these used 6.7 vCPU-minutes."]}}